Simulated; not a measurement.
{"formula": "TlSb4F13", "space_group": "I-4", "property": "Pockels effect", "method": {"name": "r²SCAN perturbation theory for χ⁽²⁾, the Raman tensors, the Born charges and the vibrations at Γ, in a clamped cell at 0 K and at low optical frequency", "program": "The DFT code, with our own scripts for combining those by Veithen, Gonze and Ghosez's formula", "known_error": "The error of these figures isn't known, since our tests against measurement counted no such run."}, "notes": ["The values leave out spin–orbit coupling.", "The remaining notes are on the crystal's structure and ground state.", "Without spin–orbit coupling, the gap in r²SCAN of a halide of Tl or Pb is typically about 10% too narrow."], "structure": {"cell": {"a": 9.559, "c": 6.564}, "sites": [["Tl", "2a", 0, 0, 0], ["Sb", "8g", 0.0218, 0.3003, 0.4958], ["F", "2c", 0, 0.5, 0.25], ["F", "8g", 0.0736, 0.8489, 0.6542], ["F", "8g", 0.0813, 0.3676, 0.904], ["F", "8g", 0.0993, 0.7653, 0.2774]], "relaxed_in": "r²SCAN", "starting_structure": "a measured one from the Crystallography Open Database"}, "values": {"largest_r_pm_per_V": null, "largest_n3r_pm_per_V": null, "largest_n3r_over_the_permittivity_along_the_field_pm_per_V": null}, "ground_state": {"method": "r²SCAN", "program": "dft", "energy_above_hull_meV_per_atom": 0, "magnetic_order": "none"}, "notes_on_the_results": {"notes": ["This run failed a check, so its figures are only in these notes, as calculated, and aren't given as values. The clamped permittivity, which follows the same vibrations, rests on a polar vibration so soft, at 33 cm⁻¹, that a small error in the forces would change it by more than a fifth. That vibration's kinetic energy is 45% F, 33% Sb and 22% Tl. The polar vibrations' springs are so weak, above all that of the one at 33 cm⁻¹, that an error of 0.06 eV/Å² in the force constants could change the result by more than a quarter.", "The electrons' response keeps r²SCAN's own gap, which is about 5.3 eV on its k-mesh, though a mesh can miss the band edges. The cell is clamped, as above its acoustic resonances, so the part that a piezoelectric strain adds is left out.", "r in pm/V, with its electrons' and its ions' parts in brackets, and x, y and z along a, b and c: r₆₃ = +21.4 (−0.05, +21.4), r₁₃ = −16.1 (−0.10, −16.0), r₅₁ = −4.68 (−0.10, −4.58), r₄₁ = −1.16 (−0.05, −1.11), and symmetry gives the rest.", "The largest coefficient for any polarisation of the light and direction of the field is 26.7 pm/V, for light polarised at θ = 90° from z and φ = −27° from x, and a field along c. The clamped permittivity along that field is 46.6.", "Of that coefficient, taken as positive, the electrons give +0.02 pm/V and the ions +26.7. The ions' largest part comes from the vibration at 33 cm⁻¹ (+27.4 pm/V, with its kinetic energy 45% on F, 33% on Sb and 22% on Tl). An assumed error of 0.06 eV/Å² in the force constants could change the largest r by about 11.3 pm/V.", "The electrons' refractive index n at low frequency is 1.652 for light polarised across c and 1.680 along it. A field E changes the refractive index n by −n³rE/2.", "The product n³r reaches 121 pm/V, for about the same light and field as r.", "The ratio of n³r to the clamped permittivity along the field reaches 2.85 pm/V, for light polarised at θ = 77° from z and φ = −27° from x, and a field at θ = 52° from z and φ = 40° from x. There n is 1.654, the clamped permittivity is 27.4, and r is 17.3 pm/V, of which the electrons give +0.05 pm/V and the ions +17.2. The ions' largest part comes from the vibration at 33 cm⁻¹ (+16.1 pm/V, with its kinetic energy 45% on F, 33% on Sb and 22% on Tl). An assumed error of 0.06 eV/Å² in the force constants could change the r in the largest n³r over the permittivity by about 6.84 pm/V."]}, "run_times": {"this_property": ["r²SCAN DFPT Raman tensors and χ⁽²⁾ with their ground state (18 atoms, 3×3×3 k-mesh, further k-points of its own for the field's response): 36 s on 16 vCPUs (AMD EPYC).", "r²SCAN DFPT Γ-point phonons, permittivity and Born charges with their ground state (18 atoms, 32 k-points, further k-points of its own for the field's response): 31 s on 16 vCPUs (AMD EPYC).", "Together these used 18 vCPU-minutes."]}}